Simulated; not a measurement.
{"formula": "CaSeO4", "space_group": "P2_1/c", "property": "Seebeck coefficient against doping and temperature", "of": {"carriers": "holes"}, "method": {"name": "Boltzmann equation at a constant relaxation time, on HSE06's bands with spin–orbit coupling, as our own script fitted them to its levels and r²SCAN's", "program": "The DFT code and BoltzTraP2 26.3.1", "known_error": "In our only tests with gaps over 1 eV in r²SCAN, on three oxides and TiCoSb, whose gaps reach 2.2 eV, it fell short of all 14 measured coefficients, typically by a third."}, "notes": ["BoltzTraP2 interpolated the bands from 149 k-points that symmetry leaves distinct, and misses further points near the edges by about 1 meV.", "Each mass is that of one parabolic band with as many holes and the same conductivity or Seebeck coefficient.", "The values without an axis are for grains of all orientations side by side. In so low a symmetry the axes are the conductivity's principal ones, which are found anew at each doping and temperature.", "While one sign of carrier conducts, the coefficient depends on how the relaxation time changes with energy, and not on its length. The second set of values has scattering in proportion to the density of states, which in doped crystals missed measurements by more, nearly always falling short, and sometimes had the wrong sign.", "Doping only moves the Fermi level in the static crystal's bands, which is crude at 10²¹ per cm³. Phonon drag and polarons are left out, and whether the crystal can be so doped or so heated isn't calculated.", "The remaining notes are on the crystal's structure and ground state.", "A real form can lie above another if it is made at high pressure or temperature. DFT can also misrank two forms, as r²SCAN puts rutile above anatase, and hcp Co above bcc.", "The gap in r²SCAN is typically 20 to 30% too narrow, by our tests."], "caution": "Some of these results are doubtful; see the notes after them.", "values": {"net_doping_per_cm3": [1e+18, 1e+19, 1e+20, 1e+21], "seebeck_coefficient_microvolt_per_K": {"300 K": [763, 565, 367, 174], "600 K": [826, 628, 430, 232], "900 K": [863, 664, 466, 268]}, "seebeck_coefficient_with_scattering_by_density_of_states_microvolt_per_K": {"300 K": [711, 513, 317, 139], "600 K": [798, 599, 401, 207], "900 K": [843, 645, 446, 250]}, "seebeck_coefficient_by_axis_microvolt_per_K": {"best conducting": {"300 K": [782, 584, 386, 188], "600 K": [822, 624, 426, 225], "900 K": [851, 653, 454, 255]}, "second": {"300 K": [740, 542, 344, 154], "600 K": [826, 628, 430, 237], "900 K": [870, 672, 474, 277]}, "third": {"300 K": [773, 574, 376, 181], "600 K": [837, 639, 441, 244], "900 K": [876, 678, 480, 283]}}, "conductivity_over_relaxation_time_1e18_per_ohm_m_s": {"300 K": [0.0031, 0.031, 0.31, 2.8], "600 K": [0.0021, 0.021, 0.21, 2.0], "900 K": [0.0016, 0.016, 0.16, 1.6]}, "conductivity_over_relaxation_time_by_axis_1e18_per_ohm_m_s": {"best conducting": {"300 K": [0.004, 0.04, 0.4, 3.9], "600 K": [0.003, 0.03, 0.3, 2.8], "900 K": [0.0022, 0.022, 0.22, 2.1]}, "second": {"300 K": [0.0039, 0.039, 0.38, 3.2], "600 K": [0.0024, 0.024, 0.24, 2.3], "900 K": [0.0019, 0.019, 0.19, 1.8]}, "third": {"300 K": [0.0014, 0.014, 0.14, 1.3], "600 K": [0.001, 0.01, 0.1, 0.97], "900 K": [0.00083, 0.0083, 0.083, 0.8]}}, "fermi_level_below_the_valence_band_top_eV": {"300 K": [-0.17, -0.11, -0.05, 0.02], "600 K": [-0.4, -0.28, -0.16, -0.03], "900 K": [-0.64, -0.47, -0.29, -0.1]}, "conductivity_mass_in_electron_masses": {"300 K": [9.1, 9.1, 9.2, 10], "600 K": [13, 13, 13, 14], "900 K": [17, 17, 17, 18]}, "seebeck_mass_in_electron_masses": {"300 K": [8.1, 8.1, 8.1, 7.6], "600 K": [6.6, 6.6, 6.6, 6.3], "900 K": [5.8, 5.8, 5.8, 5.7]}, "highest_power_factor_over_relaxation_time_1e10_W_per_m_K2_s": {"300 K": 8.5, "600 K": 11, "900 K": 11}, "doping_at_that_power_factor_per_cm3": {"300 K": 9e+20, "600 K": 1e+21, "900 K": 1e+21}, "seebeck_coefficient_at_that_power_factor_microvolt_per_K": {"300 K": 180, "600 K": 232, "900 K": 268}, "gap_of_these_bands_eV": 5.85}, "structure": {"cell": {"a": 6.691, "b": 7.088, "c": 8.316, "beta": 127.12}, "sites": [["Ca", "4e", 0.1876, 0.149, 0.2788], ["Se", "4e", 0.3107, 0.6621, 0.195], ["O", "4e", 0.1197, 0.6546, 0.607], ["O", "4e", 0.1772, 0.5008, 0.2438], ["O", "4e", 0.3432, 0.6018, 0.0208], ["O", "4e", 0.3993, 0.2095, 0.1131]], "relaxed_in": "r²SCAN", "starting_structure": "a calculated one from the Materials Project"}, "ground_state": {"method": "r²SCAN", "program": "dft", "energy_above_hull_meV_per_atom": 8, "magnetic_order": "none"}, "notes_on_the_results": {"notes": ["The holes are so heavy that they may hop rather than move in bands, which the calculation assumes.", "The bands are r²SCAN's, corrected by a fit to HSE06's own levels at 36 k-points. Near the edges the fit misses a point that is left out of it by about 2 meV, on average.", "The bands have a gap of 5.85 eV, against a gap of 4.54 eV in r²SCAN with spin–orbit coupling.", "Within 0.3 eV of their top, the valence bands have maxima at Γ (one valley), at a point near k = (0.5, 0.3, −0.5) (2 valleys, 0.17 eV lower) and at a point near k = (0.32, 0.5, −0.53) (one valley, 0.19 eV lower). Here k is in the reciprocal axes of the conventional cell. Valleys with a barrier of under 15 meV between them count as one.", "The highest power factor is sought among the dopings of 10¹⁷ to 10²¹ per cm³ that give the coefficient the carriers' own sign, and leave the Fermi level within 0.5 eV of the gap. At 600 and 900 K it is still rising at one of those limits.", "The remaining notes are on the crystal's structure and ground state.", "The crystal lies 8 meV per atom above another structure of this formula, one from the Materials Project in space group Cmce."]}, "run_times": {"this_property": ["r²SCAN+SOC single point with band energies, 5 runs (24 atoms, 36 k-points): from 17 s (bands at 6 k-points) to 39 s (bands at 44 k-points) on 16 vCPUs (AMD EPYC), summing to 2.6 min.", "Gaussian-process model of a hybrid's correction to the bands, 3 runs: 1 to 2 s each on 4 vCPUs (AMD EPYC), summing to 4 s.", "HSE06+SOC single point with band energies, 3 runs (24 atoms, 12 k-points, light settings): from 66 s (bands at 9 k-points) to 97 s (bands at 12 k-points) on 32 vCPUs (AMD EPYC), summing to 3.9 min.", "BoltzTraP2, band interpolation and Boltzmann transport (24 atoms, 18 bands, 149 irreducible k-points): 5 s on 4 vCPUs (AMD EPYC).", "BoltzTraP2, band interpolation and search for valleys (24 atoms, 18 bands, 149 irreducible k-points): 2 s on 4 vCPUs (AMD EPYC).", "Together these used 2.8 vCPU-hours."]}}